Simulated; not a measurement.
{"formula": "AgAl3As2Se2", "space_group": "P-4m2", "property": "point defect", "of": {"defect": "As on Se's site"}, "method": {"name": "r²SCAN supercell at one k-point, searched from several starting structures in PBEsol, corrected for its size, and set against HSE06's band edges", "program": "VASP 6.6.1, with our DFT code for the band edges and the permittivity, and pydefect 0.10.1 for the correction", "known_error": "This sort of defect wasn't checked systematically, but donors' levels deeper than 0.1 eV were 0.4 eV from measured ones on average, and anion vacancies' 0.6 eV, and localised holes were up to 0.8 eV too deep; formation energies were 0.5 eV off for Schottky and Frenkel pairs, nearly all in halides, and a like calculation of neutral oxygen vacancies was 0.8 eV off."}, "notes": ["Charges from +1 to −1 were calculated, in a supercell of 64 atoms whose images lie 11.3 Å apart. There, at one mean-value k-point, away from Γ, VASP relaxed nine defect structures with PBEsol, and then, with r²SCAN, the best at each charge that the defect held. A relaxation stops, often at its first step in the second functional, once it is predicted to gain under 4 meV more in the first or 8 meV in the second, and that gain is counted. One that runs out of steps may have up to 50 meV left. The size correction (after Kumagai and Oba) uses a static permittivity of 8.9 to 9.4 by axis.", "Only the nearest neighbours are listed, so longer bonds may be left out.", "The remaining notes are on the crystal's structure and ground state.", "r²SCAN puts Cu's and Ag's filled d levels too high, so such a compound's gap is typically 0.6 to 1.1 eV too narrow, and can close."], "caution": "Some of these results are doubtful; see the notes after them.", "structure": {"cell": {"a": 3.989, "c": 11.963}, "sites": [["Ag", "1a", 0, 0, 0], ["Al", "1d", 0, 0, 0.5], ["Al", "2f", 0.5, 0.5, 0.2622], ["As", "2g", 0, 0.5, 0.3806], ["Se", "2g", 0, 0.5, 0.8536]], "relaxed_in": "r²SCAN", "starting_structure": "a calculated one, made by putting other elements into a structure from the Materials Project or the Crystallography Open Database and relaxing it with the learned potential PET-OMat"}, "values": {"host_band_gap_eV": 2.06, "stable_charges": [0, -1], "further_charges_may_be_stable": true, "transition_levels": [{"charges": "0/-1", "above_valence_band_eV": 1.15, "below_conduction_band_eV": 0.92, "kind": "hole localised at the defect"}], "formation_energy_with_fermi_level_at_valence_band_top_eV": {"0": 0.58, "-1": 1.72}, "formation_energy_with_fermi_level_in_mid_gap_eV": 0.58, "growth_for_these_energies": {"favours_the_defect": "most", "chemical_potentials_from_elements_at_0_K_eV": {"As": 0.0, "Se": -0.85}, "in_equilibrium_with": ["the phases into which the crystal would decompose, in its place", "elemental Ag", "elemental As", "solid AlAs from the Materials Project", "solid AgAlSe₂ from the Materials Project"]}, "opposite_growth": {"chemical_potentials_from_elements_at_0_K_eV": {"As": -0.08, "Se": -0.9}, "in_equilibrium_with": ["the phases into which the crystal would decompose, in its place", "elemental Ag", "solid AlAs from the Materials Project", "solid AgAlSe₂ from the Materials Project", "solid Al₂Se₃ from the Materials Project"], "adds_to_formation_energy_eV": 0.04}, "unpaired_electrons": {"0": 1, "-1": 0}}, "ground_state": {"method": "r²SCAN", "program": "our DFT code", "energy_above_hull_meV_per_atom": 18, "magnetic_order": "none"}, "notes_on_the_results": {"notes": ["Aligned by the mean electrostatic potential, HSE06's valence-band top lies 0.34 eV below r²SCAN's, and its conduction-band bottom 0.08 eV above r²SCAN's, whose gap is 1.64 eV with the supercell's settings. Unless it is said below, a deep level stays put while those edges move, so its depth changes by that edge's shift.", "At the level (0/−1) the hole is localised on and around one As (one with 2 Ag and 2 Al neighbours). Its energy is taken from the orbital that it empties, in the distorted cell with that orbital filled, since r²SCAN would spread it out, and moves with the valence-band top from r²SCAN to HSE06. In our tests holes that spread this far over their neighbours came out 0.2 to 0.3 eV too deep in a cell of the usual size.", "At a charge of −1, it has 2 Al at 2.38 Å and 2 Ag at 2.53 Å, where Se had 2 Al at 2.43 Å and 2 Ag at 2.65 Å. At a charge of +1, it has 2 Al at 2.45 Å and 2 Ag at 2.48 Å, where Se had 2 Al at 2.43 Å and 2 Ag at 2.65 Å. At a charge of 0 the defect has the localised hole. 31% of its orbital is on one As, with 31% in all on two Ag and 20% in all on two Se nearby. The As's 2 bonds to Al, of 2.38 Å, lengthen by 0.05 Å, and its 2 bonds to Ag, of 2.53 Å, hardly change.", "These energies put the crystal 18 meV per atom above its competing phases of other formulas, which is within the functional's error, so it is taken as level with them, which narrows the chemical potentials' range or fixes them.", "The following capture's numbers are only for information, and aren't settled, since the carrier is loosely trapped, and in GaN such a one's emission came out 0.8 eV too low. At a charge of 0 the defect can capture an electron from the conduction-band bottom, which frees 0.91 eV. The atoms then move, by 3.1 amu^½ Å in mass-weighted distance, and give 0.18 eV to phonons, so the emission peaks at 0.74 eV. Of that relaxation, 0.05 eV is the correction for the cell's size, mostly for the ions' polarisation beyond it. The motion and its forces are only those within the cell. By the forces that set off that motion, the phonons' mean energy is 33 meV, and so the Huang–Rhys factor is 5.3. That makes the band 0.18 eV wide at half its height in the cold, and 0.24 eV at 300 K. The two states' parabolas cross 0.78 eV up, which is the classical barrier to capture without light. Any error in HSE06's gap passes into these energies.", "The energy at a charge of +1 turns on whether one of its orbitals shifts with a band edge from r²SCAN to HSE06, so neither that nor its levels are settled. Whether a charge more positive than 0 is stable isn't known, since that turns on an energy that this method can't give.", "These numbers aren't settled, and are only for information. With the Fermi level at the valence-band top, the formation energy came out at 0.28 eV at a charge of +1. Counted from the valence-band top, the runs put the level (+1/0) at 0.30 eV.", "With the Fermi level less than 0.34 eV below the conduction-band bottom its energy is below zero, so it would form until it had pushed the Fermi level back."]}, "run_times": {"this_property": ["Our DFT code, r²SCAN single point (8 atoms, 50 k-points): 8 s on 4 vCPUs (AMD EPYC).", "Our DFT code, HSE06 single point with band energies (8 atoms, 50 k-points, bands at 2 k-points): 29 s on 16 vCPUs (AMD EPYC).", "Our DFT code, r²SCAN single point with band energies (8 atoms, 150 k-points, bands at 4 k-points): 11 s on 4 vCPUs (AMD EPYC).", "Our DFT code, r²SCAN DFPT Γ-point phonons, permittivity and Born charges with their ground state (8 atoms, 100 k-points, further k-points of its own for the field's response): 30 s on 16 vCPUs (AMD EPYC).", "pydefect, finite-size charge corrections, 13 runs: 2 to 4 s each on 4 vCPUs (AMD EPYC), summing to 37 s.", "Its runs, timed or not, include those on the perfect crystal, and any on an element, but not those behind its hull of competing phases."]}}